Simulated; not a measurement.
{"formula": "Na2TeBr6", "space_group": "R-3", "property": "one free layer's structure and bands, and the energy to peel it off the crystal", "method": {"name": "r²SCAN+rVV10, with HSE06 for the gap that is marked so", "program": "dft", "known_error": "In our tests its exfoliation energies lay within the wide scatter of measurements for three crystals and 35% under the one measurement for a fourth, the gaps of 11 monolayers were on average a fifth narrower than tunnelling spectra give on a substrate (which itself narrows them), and the ionisation energies of three dichalcogenides were within 0.15 eV of the usual values on a substrate, so that with the narrow gaps their affinities came out 0.4 to 0.6 eV too large, while wide-gap BN's ionisation energy was 1.5 eV too small. Those tests were all without HSE06."}, "notes": ["The layer's other figures leave out spin–orbit coupling.", "The shortest contact between the crystal's layers is Br–Br.", "The layer was relaxed with about 14 Å of vacuum between its images, keeping its symmetry, and wasn't tested for distortions or unstable vibrations. Its cell is converged to about 0.3% by its stress, with any steps made between relaxations in fixed cells.", "The space group and the ground state are the bulk crystal's, as are the sizes of the errors in the later notes, though their warnings about the method hold for the layer too.", "The remaining notes are on the crystal's structure and ground state.", "The gap of a halide in r²SCAN+rVV10 is typically 25 to 35% too narrow, by our tests.", "With spin–orbit coupling a gap in r²SCAN+rVV10 is usually too narrow, so it needn't be nearer the real one than the gap without."], "caution": "Some of these results are doubtful; see the notes after them.", "structure": {"free_layer": {"layer_group_in_its_standard_setting": "p-31m", "cell": {"a": 7.161, "b": 7.161, "gamma": 120.0}, "columns": ["element", "x", "y", "height_Å"], "atoms": [["Na", 0.3333, 0.6667, 0.0], ["Na", 0.6667, 0.3333, 0.0], ["Te", 0.0, 0.0, 0.0], ["Br", 0.0, 0.69, -1.585], ["Br", 0.31, 0.31, -1.585], ["Br", 0.69, 0.0, -1.585], ["Br", 0.0, 0.31, 1.585], ["Br", 0.31, 0.0, 1.585], ["Br", 0.69, 0.69, 1.585]], "relaxed_in": "r²SCAN+rVV10"}, "bulk_crystal": {"cell": {"a": 7.161, "c": 18.58}, "sites": [["Na", "6c", 0, 0, 0.3254], ["Te", "3a", 0, 0, 0], ["Br", "18f", 0.0164, 0.3187, 0.0851]], "relaxed_in": "r²SCAN+rVV10", "starting_structure": "a calculated one, made by putting other elements into a structure from the Materials Project or the Crystallography Open Database and relaxing it with the learned potential PET-OMat"}}, "values": {"exfoliation_energy_meV_per_Å2": 10.7, "exfoliation_energy_meV_per_atom": 53, "layer_band_gap_eV": 3.07, "layer_gap_is_direct": null, "layer_least_direct_gap_eV": 3.11, "layer_least_direct_gap_at": "a point 0.7 of the way from Γ to M", "layer_band_gap_hse06_eV": 3.52, "layer_band_gap_with_spin_orbit_eV": 2.72, "layer_ionisation_energy_eV": 7.32, "layer_electron_affinity_eV": 4.26, "layer_magnetic_order": "none", "layer_thickness_between_outermost_nuclei_Å": 3.17, "layer_strain_when_freed_percent": 0.0, "layer_spacing_in_the_crystal_Å": 6.19, "shortest_contact_between_layers_Å": 3.86}, "ground_state": {"method": "r²SCAN+rVV10", "program": "dft", "energy_above_hull_meV_per_atom": 0, "magnetic_order": "none"}, "notes_on_the_results": {"notes": ["The layer's gap comes out indirect, with its valence top at a point 0.6 of the way from Γ to M and its conduction bottom at Γ, but by under 0.1 eV, too little for the method to settle.", "In HSE06, by the DFT code, at the same positions and without spin–orbit coupling, the layer's gap is 3.52 eV, direct or nearly so. The crystal's gap in HSE06 is 3.22 eV.", "In the DFT code's r²SCAN+rVV10, the layer's gap is 2.72 eV with spin–orbit coupling and 3.07 eV without."]}, "run_times": {"this_property": ["r²SCAN+rVV10 single point, 12 runs (9 atoms): from 5 s to 9 s (both of those: 80 k-points) on 4 vCPUs (AMD EPYC), summing to 92 s.", "r²SCAN+rVV10 relaxation in a fixed cell (9 atoms, 16 k-points, cell with vacuum, 5 steps): 9 s on 16 vCPUs (AMD EPYC).", "r²SCAN+rVV10 single point with band energies, 4 runs (9 atoms, cell with vacuum): from 9 s (12 k-points, bands at 29 k-points) to 23 s (16 k-points, bands at 29 k-points) on 16 vCPUs, summing to 54 s.", "HSE06 single point with band energies, 2 runs (9 atoms, bands at 5 k-points): 17 s (50 k-points) and 28 s (12 k-points, cell with vacuum) on 16 vCPUs (AMD EPYC).", "r²SCAN+rVV10+SOC single point with band energies, 2 runs (9 atoms, 12 k-points, cell with vacuum): 15 s (with a search for the band edges over many further k-points) and 18 s (bands at 12 k-points) on 16 vCPUs (AMD EPYC).", "Together these used 44 vCPU-minutes."]}}